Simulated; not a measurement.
{"formula": "BaVSe3", "space_group": "Cmc2_1", "property": "band gap", "method": {"name": "HSE06, without phonons or spin–orbit coupling", "program": "dft", "known_error": "In our tests on 44 magnetic insulators of 3d metals, HSE06 missed the measured gap, mostly an edge of absorption, by 0.7 eV on average, and was usually too wide."}, "notes": ["The least direct gap is taken within one spin.", "HSE06's band edges were sought on its k-mesh, at points where the ground state's bands lie at or near their edges, and where its own levels pointed to a narrower gap. So a place that symmetry doesn't fix is usually taken from those bands, and is only rough.", "HSE06 can open a false gap in a magnetic chalcogenide, pnictide or intermetallic compound of V, Cr, Fe, Co or Ni that is really a metal, or make a real gap far too wide: in one of our tests three times the measured one.", "Coordinates of k are in the reciprocal axes of the conventional cell.", "The remaining notes are on the crystal's structure and ground state.", "r²SCAN+rVV10 can give a metal moments that are too large, or that the real one lacks, and can choose the wrong order."], "caution": "The crystal's structure or ground state is in some doubt; see the notes after the results.", "values": {"band_gap_eV": 0.15, "gap_type": "indirect", "valence_top_at": "Γ", "conduction_bottom_at": "near k = (0, 0, 0.14)", "least_direct_gap_eV": 0.24, "least_direct_gap_at": "Γ"}, "structure": {"cell": {"a": 7.103, "b": 11.937, "c": 5.901}, "sites": [["Ba", "4a", 0, 0.1613, 0], ["V", "4a", 0, 0.4717, 0.2717], ["Se", "4a", 0, 0.3235, 0.5162], ["Se", "8b", 0.2445, 0.4179, 0.9889]], "relaxed_in": "r²SCAN+rVV10", "starting_structure": "a calculated one from the Open Quantum Materials Database"}, "ground_state": {"method": "r²SCAN+rVV10", "program": "dft", "energy_above_hull_meV_per_atom": 0, "band_gap_eV": 0.0, "magnetic_order": "ferromagnetic"}, "notes_on_the_results": {"notes": ["At their nearest, the two edges' k-points lie 0.15 Å⁻¹ apart.", "Both edges belong to the majority spin.", "The remaining notes are on the crystal's structure and ground state.", "The ground state's bands, in r²SCAN+rVV10, touch or overlap only slightly, and that functional can close a real gap."]}, "run_times": {"this_property": ["HSE06 single point with band energies, 4 runs (10 atoms, 64 k-points, spin-polarised): from 58 s (bands at 1 k-point) to 2.5 min (bands at 4 k-points) on 16 vCPUs, summing to 5.7 min.", "PBEsol+U single point, 5 runs (10 atoms, 3×3×3 k-mesh, spin-polarised): 5 to 22 s each on 4 vCPUs, summing to 57 s.", "PBEsol+U search for the lowest filling of the orbitals (10 atoms, 3×3×3 k-mesh, spin-polarised, light settings): 50 s on 4 vCPUs (AMD EPYC).", "HSE06 single point (10 atoms, 64 k-points, spin-polarised): 96 s on 16 vCPUs (Intel Xeon).", "Together these used 2.1 vCPU-hours."]}}